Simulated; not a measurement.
{"formula": "C10H12MnN2O8S2", "space_group": "P2_1/c", "property": "orbital make-up of the electronic states", "method": {"name": "r²SCAN+rVV10, with Löwdin's projections of the states", "program": "our DFT code", "known_error": "In our tests on 61 crystals, our DFT code and VASP agreed within 0.05 eV on a centre and 1 point on a share nine times in ten, but another choice of orbitals often changes a share by 10 to 60% of itself, and typically moves a centre by 0.1 eV, or by 0.3 for an early metal's d and 0.7 for a metal's p."}, "notes": ["Our DFT code projects the states on free atoms' orbitals, made orthogonal by Löwdin's method, and our own script averages over energy, so counts and shares are approximate.", "A shell's centre is the mean energy of the middle 80% of its filled states, over all its element's atoms, and its marks are the means around their 10% and 90% points. Its count includes its share of the bonds, so a formally empty shell has one too.", "What a shell has below the lowest energy that is counted, as in the 2s bands of N, O and F, is left out, so its count can be short.", "Energies are from the valence-band top, and states are counted down to −12 eV. A shell may have gaps between its marks, so its centre is a mean and needn't be a level. Weight in a distant band can pull a mark far out, and the centre too.", "The shares of the highest filled and the lowest empty state are means over any states that are degenerate with them. Those within 0.3 eV can differ, since a flatter band nearby can outweigh that state.", "The rest of the states lies in shells that aren't named, such as most elements' outer s, or in no orbital, as between the atoms. Most metals' empty p shells aren't projected on, so their neighbours' counts and shares take in part of that weight.", "The remaining notes are on the crystal's structure and ground state.", "Without a U, the gap in r²SCAN+rVV10 of a compound with moments on an open d shell can be several times too narrow.", "r²SCAN+rVV10 can choose the wrong magnetic order, or give one to a crystal that really has none."], "caution": "The crystal's structure or ground state is in some doubt; see the notes after the results.", "values": {"filled_shells": {"N 2p": {"electrons_per_atom": 3.3, "centre_eV": -5.21, "lower_mark_eV": -9.0, "upper_mark_eV": -2.9}, "H 1s": {"electrons_per_atom": 0.5, "centre_eV": -7.34, "lower_mark_eV": -9.8, "upper_mark_eV": -4.5}, "Mn 3d": {"electrons_per_atom": 5.2, "centre_eV": -1.8, "lower_mark_eV": -4.8, "upper_mark_eV": -0.2}, "C 2p": {"electrons_per_atom": 2.6, "centre_eV": -5.83, "lower_mark_eV": -9.4, "upper_mark_eV": -2.6}, "O 2p": {"electrons_per_atom": 4.9, "centre_eV": -5.0, "lower_mark_eV": -8.8, "upper_mark_eV": -2.6}, "S 3p": {"electrons_per_atom": 1.3, "centre_eV": -8.02, "lower_mark_eV": -9.5, "upper_mark_eV": -5.5}}, "shares_within_0.3_eV_of_the_valence_band_top_percent": {"Mn 3d": 63, "N 2p": 15, "O 2p": 10, "C 2p": 3, "H 1s": 2, "the rest": 8}, "shares_within_0.3_eV_of_the_conduction_band_bottom_percent": {"C 2p": 68, "N 2p": 22, "Mn 3d": 3, "O 2p": 1, "S 3p": 1, "the rest": 5}, "shares_of_the_highest_filled_state_percent": {"Mn 3d": 62, "N 2p": 16, "O 2p": 9, "C 2p": 3, "H 1s": 1, "the rest": 8}, "shares_of_the_lowest_empty_state_percent": {"C 2p": 62, "N 2p": 24, "Mn 3d": 10, "O 2p": 1, "the rest": 4}, "other_spins_edge_below_the_valence_band_top_eV": 2.26, "other_spins_edge_above_the_conduction_band_bottom_eV": 0.12, "top_and_bottom_have_opposite_spins": true}, "structure": {"cell": {"a": 7.616, "b": 12.979, "c": 6.978, "beta": 94.98}, "sites": [["N", "4e", 0.2023, 0.1174, 0.1149], ["H", "4e", 0.0265, 0.2371, 0.0609], ["H", "4e", 0.1158, 0.6627, 0.7231], ["H", "4e", 0.1438, 0.5696, 0.8628], ["H", "4e", 0.2467, 0.1245, 0.6334], ["H", "4e", 0.397, 0.0088, 0.179], ["H", "4e", 0.4403, 0.675, 0.7656], ["Mn", "2a", 0, 0, 0], ["C", "4e", 0.1624, 0.2181, 0.1047], ["C", "4e", 0.2858, 0.2046, 0.6454], ["C", "4e", 0.3685, 0.0906, 0.1703], ["C", "4e", 0.4583, 0.2323, 0.7012], ["C", "4e", 0.5008, 0.6635, 0.2848], ["O", "4e", 0.0698, 0.5944, 0.7501], ["O", "4e", 0.1888, 0.7157, 0.1442], ["O", "4e", 0.2173, 0.5786, 0.3849], ["O", "4e", 0.297, 0.5465, 0.0601], ["S", "4e", 0.2832, 0.6232, 0.2112]], "relaxed_in": "r²SCAN+rVV10", "starting_structure": "a measured one from the Crystallography Open Database"}, "ground_state": {"method": "r²SCAN+rVV10", "program": "our DFT code", "energy_above_hull_meV_per_atom": 204, "magnetic_order": "ferromagnetic", "kind_of_order_is_decided_in_this_method": false}, "notes_on_the_results": {"notes": ["The remaining notes are on the crystal's structure and ground state.", "Its volume ends 6% smaller than in the measured structure from which it began. The calculation leaves out thermal and zero-point expansion.", "The magnetic order is undecided, since the lowest states are too close to rank with confidence."]}, "run_times": {"this_property": ["Our DFT code, r²SCAN+rVV10 single point with density of states (70 atoms, 48 k-points, 320-point k-mesh for the density of states, spin-polarised): 8.0 min on 16 vCPUs (AMD EPYC)."]}}